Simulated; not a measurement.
{"material": "ZrIr₂ on BP(001)", "family": "metallic compounds on III–V and II–VI semiconductors", "design": {"semiconductor": "BP", "face": "(001)", "contact": "ZrIr2"}, "name": "ZrIr₂ on BP(001)", "semiconductor": "BP", "semiconductor_face": "(001)", "contact": "ZrIr2", "contact_structure": "relaxed from COD 1522490", "contact_space_group": "Fd-3m", "spin": "none, so any magnetic order is left out", "terminating_element": null, "segregated_element": null, "method": "Periodic cells of alternating semiconductor and contact, each with two interfaces and its own orientation of the contact, which takes the strain. The learned potential PET-MAD chose each cell's endings and arrangement. Our DFT code then relaxed all but the semiconductor's middle in r²SCAN (PAW, 480 eV). A barrier joins r²SCAN's Fermi level to the bulk's HSE06 band edges through the electrostatic potential in that middle, with spin–orbit coupling in the valence edge. It and the interface energy are means of the cell's two interfaces. The interface energy is against the bulk semiconductor and the strained contact, whose strain energy is the learned potential's, at the chemical potentials given, which are in the middle of any range that is left free, and against the pure element for any added atoms. That with no reservoir has each cell at the potentials that favour it least, of those that the two crystals allow. A relaxation has settled once its forces are under 0.12 eV/Å and the next step promises under 0.03 eV, or once they are under 0.35 eV/Å and two steps have gained under 0.03 eV.", "check_against_measurements": {"summary": "This method failed its comparison with measurements on such contacts. Against 47 published barriers of cleanly laid contacts on III–V crystals, nearly all pure metals and two on an antimony-covered face, it was 0.30 eV off (root mean square), and 0.19 eV too low on average. The difference between two contacts on one crystal was 0.22 eV off, which is worse than the 0.17 eV of predicting none, though the difference between two semiconductors under one metal did beat that. These compounds, the ordered alloys and interface energies are unchecked. So these values are this method's, and aren't known to be a real contact's.", "properties": {}}, "notes": ["with one cell, the barrier is that of the arrangement found, and another search could give a different one", "every interface is clean and at 0 K; the search lets the outer 3 to 4 Å of each crystal mix, which for a reactive metal can take up most or all of the contact, as that may be only 11 Å thick", "the search is short and can miss the lowest arrangement, and the barriers have no image lowering or band bending", "the k-mesh is shifted to leave out the zone's centre, so states at a band's very edge aren't sampled; a negative barrier means that the Fermi level lies in the band, and its size is rough", "VASP supplied the band edges' small steps from the k-mesh to the true extrema, and the spin–orbit shift"], "caution": "Some of these results are doubtful; see the notes after them.", "electron_barrier_eV": 0.96, "hole_barrier_eV": 0.99, "hse06_band_gap_eV": 1.95, "interface_energy_J_per_m2": 1.46, "interface_energy_with_no_reservoir_J_per_m2": 1.76, "values_are": "means over the cells", "cells_without_a_result": 0, "barrier_standard_error_eV": 0.14, "barrier_standard_error_is": "from the 0.14 eV by which such a contact's cells usually scatter", "chemical_potentials_against_the_elements_eV": {"B": -0.48, "P": -0.48, "Zr": -1.12, "Ir": -0.56}, "cells": [{"contact_face": "(100)", "contact_strains_percent": [-3.0, -3.0], "area_angstrom2": 51.3, "formula": "B51Ir24P55Zr12", "electron_barrier_eV": 0.96, "hole_barrier_eV": 0.99, "interface_energy_J_per_m2": 1.46, "rough_electron_barriers_at_the_semiconductors_upper_and_lower_faces_from_the_field_in_its_middle_eV": [1.03, 0.89], "k_mesh": [4, 4, 1], "largest_force_eV_per_angstrom": 0.089, "relaxation_settled": true, "thickest_mixed_layer_angstrom": 0.5, "contact_atoms": 36, "contact_atoms_over_3.6_angstrom_from_the_semiconductors": 20, "structure_from_the_learned_potential": {"lattice_angstrom": [[3.205, 6.409, 0.0], [-6.409, 3.205, 0.0], [-0.376, 3.819, 36.182]], "species": ["Ir", "Ir", "Ir", "Ir", "Zr", "Zr", "Ir", "Ir", "B", "Ir", "Ir", "Zr", "P", "P", "P", "P", "P", "B", "B", "B", "B", "B", "P", "P", "P", "P", "P", "B", "B", "B", "B", "B", "P", "P", "P", "P", "P", "B", "B", "B", "B", "B", "P", "P", "P", "P", "P", "B", "B", "B", "B", "B", "P", "P", "P", "P", "P", "B", "B", "B", "B", "B", "P", "P", "P", "P", "P", "B", "B", "B", "B", "B", "P", "P", "P", "P", "P", "B", "B", "B", "B", "B", "P", "P", "P", "P", "P", "B", "B", "B", "B", "B", "P", "P", "P", "P", "P", "B", "B", "B", "B", "B", "P", "P", "P", "P", "P", "B", "B", "B", "B", "B", "P", "P", "P", "P", "P", "Zr", "Ir", "Ir", "Ir", "Ir", "Zr", "Zr", "Ir", "Ir", "Ir", "Ir", "Zr", "Zr", "Ir", "Ir", "Ir", "Ir", "Zr", "Zr", "Ir", "Ir", "Ir", "Ir", "Zr", "Zr"], "cartesian_positions_angstrom": [[-0.776, 1.042, -14.438], [-2.4, 6.026, -14.211], [-4.904, 5.347, -13.917], [0.108, 6.449, -13.682], [-2.942, 2.737, -13.268], [1.952, 4.617, -13.007], [-5.711, 3.386, -12.491], [-0.546, 2.434, -12.167], [1.69, 6.953, -12.118], [-1.656, 7.508, -11.998], [-1.339, 4.891, -11.9], [-3.849, 5.166, -11.43], [-4.872, 2.901, -10.328], [-1.514, 3.263, -10.249], [1.589, 6.117, -10.198], [-1.544, 6.342, -10.13], [1.542, 3.821, -10.14], [-3.202, 3.163, -9.209], [-3.196, 9.546, -9.1], [-3.21, 6.447, -9.07], [-0.011, 3.304, -9.023], [0.024, 6.371, -9.016], [0.027, 1.603, -8.012], [-3.246, 4.786, -7.997], [-3.176, 1.611, -7.972], [-3.185, 8.012, -7.888], [-0.024, 4.823, -7.837], [-1.577, 1.612, -6.84], [-4.816, 4.791, -6.829], [-1.573, 8.012, -6.797], [-1.646, 4.816, -6.791], [1.61, 4.802, -6.763], [-4.801, 3.205, -5.672], [1.602, 3.188, -5.667], [1.613, 6.422, -5.67], [-1.607, 3.2, -5.678], [-1.612, 6.413, -5.661], [0.002, 6.41, -4.536], [-3.202, 3.202, -4.535], [-3.209, 6.411, -4.528], [0.006, 0.004, -4.534], [-0.003, 3.203, -4.537], [-3.205, 1.602, -3.399], [-3.205, 4.807, -3.399], [-3.205, 8.012, -3.399], [0.0, 1.602, -3.399], [0.0, 4.807, -3.399], [1.602, 4.807, -2.266], [-1.602, 1.602, -2.266], [-1.602, 4.807, -2.266], [-1.602, 8.012, -2.266], [-4.807, 4.807, -2.266], [1.602, 6.409, -1.133], [-1.602, 3.205, -1.133], [-1.602, 6.409, -1.133], [-4.807, 3.205, -1.133], [1.602, 3.205, -1.133], [-3.205, 6.409, 0.0], [0.0, 0.0, 0.0], [0.0, 3.205, 0.0], [0.0, 6.409, 0.0], [-3.205, 3.205, 0.0], [-3.205, 8.012, 1.133], [0.0, 1.602, 1.133], [0.0, 4.807, 1.133], [-3.205, 1.602, 1.133], [-3.205, 4.807, 1.133], [-1.602, 4.807, 2.266], [-1.602, 8.012, 2.266], [-4.807, 4.807, 2.266], [1.602, 4.807, 2.266], [-1.602, 1.602, 2.266], [-1.602, 6.409, 3.399], [-4.807, 3.205, 3.399], [1.602, 3.205, 3.399], [1.602, 6.409, 3.399], [-1.602, 3.205, 3.399], [0.0, 3.204, 4.536], [-0.001, 6.41, 4.536], [-3.204, 3.206, 4.536], [-3.205, 6.409, 4.534], [0.0, -0.003, 4.536], [-0.001, 4.808, 5.672], [-3.206, 1.604, 5.671], [-3.203, 4.809, 5.671], [-3.21, 8.008, 5.673], [0.0, 1.598, 5.669], [-1.607, 8.008, 6.802], [-4.805, 4.813, 6.801], [-1.601, 1.598, 6.805], [-1.601, 4.8, 6.808], [1.596, 4.812, 6.813], [-4.81, 3.208, 7.926], [-1.592, 6.404, 7.94], [-1.599, 3.191, 7.944], [1.588, 3.208, 7.945], [1.595, 6.416, 7.956], [-3.204, 6.414, 9.044], [-3.213, 3.156, 9.05], [0.007, 0.046, 9.071], [-0.01, 3.216, 9.106], [-0.002, 6.392, 9.111], [-3.205, 4.765, 10.108], [-3.183, 8.05, 10.151], [-0.009, 7.983, 10.259], [-0.028, 1.639, 10.273], [-0.002, 4.799, 10.28], [-4.752, 4.804, 11.291], [-1.686, 4.78, 11.303], [1.683, 4.843, 11.33], [-1.63, 8.005, 11.373], [-1.661, 1.592, 11.467], [-4.199, 6.439, 12.302], [-4.845, 3.219, 12.451], [-1.977, 6.353, 12.458], [1.704, 6.368, 12.582], [-1.854, 3.272, 12.601], [0.381, 2.849, 13.914], [-6.231, 3.423, 14.223], [-3.587, 3.663, 14.275], [-1.49, 5.171, 14.422], [1.038, 5.646, 14.661], [-3.313, 6.963, 15.326], [-2.12, 1.927, 15.466], [-5.082, 4.935, 16.262], [-0.073, 3.901, 16.312], [-4.87, 2.416, 16.425], [-0.654, 6.394, 16.53], [-2.603, 4.479, 17.314], [2.201, 6.024, 17.298], [-4.49, 6.708, 18.128], [-2.874, 1.816, 18.09], [-2.021, 7.239, 18.592], [-0.355, 2.337, 18.383], [-0.149, 5.229, 19.212], [-4.966, 3.538, 19.235], [-3.123, 5.356, 20.063], [1.817, 6.963, 19.943], [-3.728, 7.826, 20.526], [-2.146, 2.973, 20.325], [-0.877, 7.642, 21.212], [0.656, 2.763, 21.029]]}, "structure_relaxed_in_r2scan": {"lattice_angstrom": [[3.205, 6.409, 0.0], [-6.409, 3.205, 0.0], [-0.305, 3.818, 36.243]], "species": ["Ir", "Ir", "Ir", "Ir", "Zr", "Zr", "Ir", "Ir", "B", "Ir", "Ir", "Zr", "P", "P", "P", "P", "P", "B", "B", "B", "B", "B", "P", "P", "P", "P", "P", "B", "B", "B", "B", "B", "P", "P", "P", "P", "P", "B", "B", "B", "B", "B", "P", "P", "P", "P", "P", "B", "B", "B", "B", "B", "P", "P", "P", "P", "P", "B", "B", "B", "B", "B", "P", "P", "P", "P", "P", "B", "B", "B", "B", "B", "P", "P", "P", "P", "P", "B", "B", "B", "B", "B", "P", "P", "P", "P", "P", "B", "B", "B", "B", "B", "P", "P", "P", "P", "P", "B", "B", "B", "B", "B", "P", "P", "P", "P", "P", "B", "B", "B", "B", "B", "P", "P", "P", "P", "P", "Zr", "Ir", "Ir", "Ir", "Ir", "Zr", "Zr", "Ir", "Ir", "Ir", "Ir", "Zr", "Zr", "Ir", "Ir", "Ir", "Ir", "Zr", "Zr", "Ir", "Ir", "Ir", "Ir", "Zr", "Zr"], "cartesian_positions_angstrom": [[-0.808, 1.051, -14.514], [-2.408, 6.073, -14.28], [-4.911, 5.392, -13.945], [0.13, 6.399, -13.655], [-2.952, 2.698, -13.352], [1.852, 4.606, -12.875], [-5.743, 3.388, -12.58], [-0.597, 2.422, -12.204], [1.698, 6.934, -12.058], [-1.716, 7.504, -12.011], [-1.329, 4.902, -11.874], [-3.857, 5.154, -11.522], [-4.889, 2.951, -10.357], [-1.508, 3.266, -10.263], [1.582, 6.127, -10.173], [-1.562, 6.362, -10.118], [1.558, 3.792, -10.111], [-3.197, 3.148, -9.216], [-3.192, 9.556, -9.1], [-3.207, 6.441, -9.053], [-0.012, 3.298, -9.024], [0.009, 6.378, -9.01], [0.024, 1.604, -7.999], [-3.237, 4.778, -7.993], [-3.176, 1.609, -7.967], [-3.179, 8.02, -7.889], [-0.026, 4.824, -7.838], [-1.578, 1.612, -6.832], [-4.811, 4.788, -6.827], [-1.573, 8.015, -6.795], [-1.644, 4.809, -6.786], [1.613, 4.805, -6.767], [-4.799, 3.205, -5.668], [1.606, 3.19, -5.669], [1.613, 6.42, -5.668], [-1.606, 3.2, -5.671], [-1.61, 6.412, -5.661], [0.002, 6.409, -4.536], [-3.203, 3.202, -4.531], [-3.207, 6.41, -4.529], [0.006, 0.003, -4.532], [-0.0, 3.202, -4.537], [-3.205, 1.602, -3.399], [-3.205, 4.807, -3.399], [-3.205, 8.012, -3.399], [0.0, 1.602, -3.399], [0.0, 4.807, -3.399], [1.602, 4.807, -2.266], [-1.602, 1.602, -2.266], [-1.602, 4.807, -2.266], [-1.602, 8.012, -2.266], [-4.807, 4.807, -2.266], [1.602, 6.409, -1.133], [-1.602, 3.205, -1.133], [-1.602, 6.409, -1.133], [-4.807, 3.205, -1.133], [1.602, 3.205, -1.133], [-3.205, 6.409, 0.0], [0.0, 0.0, 0.0], [0.0, 3.205, 0.0], [0.0, 6.409, 0.0], [-3.205, 3.205, 0.0], [-3.205, 8.012, 1.133], [0.0, 1.602, 1.133], [0.0, 4.807, 1.133], [-3.205, 1.602, 1.133], [-3.205, 4.807, 1.133], [-1.602, 4.807, 2.266], [-1.602, 8.012, 2.266], [-4.807, 4.807, 2.266], [1.602, 4.807, 2.266], [-1.602, 1.602, 2.266], [-1.602, 6.409, 3.399], [-4.807, 3.205, 3.399], [1.602, 3.205, 3.399], [1.602, 6.409, 3.399], [-1.602, 3.205, 3.399], [0.001, 3.203, 4.534], [-0.0, 6.41, 4.534], [-3.204, 3.205, 4.532], [-3.204, 6.408, 4.532], [0.001, -0.004, 4.533], [0.002, 4.807, 5.669], [-3.203, 1.605, 5.668], [-3.202, 4.808, 5.666], [-3.207, 8.007, 5.668], [0.003, 1.598, 5.666], [-1.604, 8.008, 6.798], [-4.802, 4.81, 6.798], [-1.597, 1.598, 6.8], [-1.599, 4.8, 6.802], [1.601, 4.81, 6.808], [-4.806, 3.207, 7.923], [-1.59, 6.403, 7.932], [-1.594, 3.191, 7.937], [1.595, 3.206, 7.939], [1.602, 6.415, 7.948], [-3.198, 6.413, 9.038], [-3.206, 3.159, 9.044], [0.012, 0.041, 9.069], [-0.003, 3.214, 9.098], [0.001, 6.393, 9.096], [-3.195, 4.766, 10.109], [-3.178, 8.045, 10.15], [-0.009, 7.98, 10.242], [-0.022, 1.639, 10.265], [0.011, 4.8, 10.262], [-4.743, 4.795, 11.288], [-1.662, 4.781, 11.304], [1.688, 4.852, 11.331], [-1.628, 7.993, 11.36], [-1.666, 1.601, 11.448], [-4.197, 6.442, 12.316], [-4.849, 3.21, 12.418], [-1.958, 6.346, 12.466], [1.692, 6.386, 12.576], [-1.826, 3.266, 12.579], [0.363, 2.899, 13.979], [-6.229, 3.43, 14.197], [-3.603, 3.697, 14.234], [-1.521, 5.155, 14.482], [1.011, 5.685, 14.683], [-3.322, 6.954, 15.305], [-2.184, 1.924, 15.439], [-5.09, 4.905, 16.307], [-0.053, 3.915, 16.36], [-4.923, 2.384, 16.383], [-0.638, 6.393, 16.576], [-2.586, 4.474, 17.341], [2.203, 6.007, 17.29], [-4.494, 6.694, 18.162], [-2.913, 1.859, 18.077], [-2.035, 7.229, 18.616], [-0.385, 2.357, 18.391], [-0.127, 5.264, 19.229], [-4.973, 3.559, 19.221], [-3.166, 5.387, 20.129], [1.779, 7.001, 19.961], [-3.724, 7.869, 20.545], [-2.176, 3.027, 20.283], [-0.864, 7.654, 21.237], [0.616, 2.774, 21.026]]}}], "notes_on_the_results": {"notes": ["in cell 1 the two interfaces together are rich in the semiconductor's anions, as the search could choose among a face's endings and add atoms; a real contact with fewer to draw on could have another barrier", "the search could add or remove atoms at the chemical potentials given, as if from a reservoir, and the interface energy includes what that gained; had the two crystals been their only source, with pure elements left over, the same cells would give 1.76 J/m², or less if those elements reacted in turn"]}, "run_times": ["structure search with the learned potential PET-MAD (142 atoms): 860 s on 16 vCPUs (AMD EPYC).", "r²SCAN relaxation in our DFT code (142 atoms): 152 s on 16 vCPUs (AMD EPYC).", "r²SCAN single point in our DFT code (142 atoms): 825 s on 16 vCPUs (Intel Xeon)."]}